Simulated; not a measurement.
{"formula": "PtCuGa", "space_group": "C2/m", "property": "relaxed structure and formation energy", "method": {"name": "r²SCAN", "program": "our DFT code", "known_error": "On alloys and other crystals with few anions or none in our tests, it missed measured formation enthalpies by 0.05 eV per atom and volumes by 1.5% on average. Its competing phases and elements may have used any of our builds. Put on one zero, their energies agreed within 0.13 meV per atom in nine of ten, but about one magnetic run in fifty ended in another state."}, "notes": ["A learned potential took the relaxation's first steps, and DFT finished it. No distortion of lower symmetry was looked for, except any that an order of spins or orbitals brings, so the crystal may be unstable against one.", "The values with spin–orbit coupling rest on a further run, with no atom moved. All the others leave it out. In our tests on six compounds, our DFT code and VASP differed by 0.01 eV per atom on average in the coupling's effect on the formation energy.", "The hull is built from a list of measured and predicted phases of these elements, in the same method. Most of those were relaxed by a learned potential and then loosely by DFT, which in a few left the potential's cell as it was.", "In our tests the cohesive energies of 22 transition metals missed by 0.4 eV per atom on average, and a compound carries its elements' errors in proportion.", "The states at the Fermi level are averaged over about 0.1 eV.", "The formation energy is relative to fcc Pt, fcc Cu and α-Ga.", "Our list of phases has no other structure of this formula, so none was compared."], "structure": {"cell": {"a": 8.935, "b": 3.921, "c": 5.223, "beta": 113.76}, "sites": [["Pt", "4i", 0.1738, 0, 0.1264], ["Cu", "4i", 0.4999, 0, 0.2492], ["Ga", "4i", 0.1628, 0, 0.6082]], "relaxed_in": "r²SCAN", "before_relaxation": {"source": "a calculated one from the Alexandria database", "space_group": "C2/m", "cell": {"a": 9.016, "b": 3.976, "c": 5.263, "beta": 113.17}, "sites": [["Pt", "4i", 0.1736, 0, 0.1252], ["Cu", "4i", 0.4992, 0, 0.2475], ["Ga", "4i", 0.1639, 0, 0.6093]]}}, "values": {"formation_energy_eV_per_atom": -0.37, "energy_above_hull_meV_per_atom": 102, "cohesive_energy_eV_per_atom": 4.51, "band_gap_eV": 0.0, "states_at_fermi_level_per_eV_per_atom": 0.27, "unenhanced_sommerfeld_coefficient_mJ_per_K2_per_mol_of_atoms": 0.64, "density_g_per_cm3": 13.02, "volume_Å3_per_atom": 13.96, "magnetic_order": "none", "formation_energy_with_spin_orbit_eV_per_atom": -0.348, "band_gap_with_spin_orbit_eV": 0.0, "states_at_fermi_level_with_spin_orbit_per_eV_per_atom": 0.28, "dimensions_of_bonding": 3, "is_polar": false, "nearest_neighbours_Å": {"Pt–Ga": 2.5, "Cu–Cu": 2.6}, "neighbours": {"Pt": "4 Ga (2 at 2.50, 1 at 2.56 and 1 at 2.67 Å), 5 Cu (1 at 2.72, 2 at 2.73 and 2 at 2.77 Å) and 3 Pt (1 at 2.84 and 2 at 2.98 Å)", "Cu": "2 Cu at 2.60 and 2.62 Å, 5 Ga (2 at 2.70, 2 at 2.72 and 1 at 2.80 Å) and 5 Pt (1 at 2.72, 2 at 2.73 and 2 at 2.77 Å) [cuboctahedron]", "Ga": "4 Pt (2 at 2.50, 1 at 2.56 and 1 at 2.67 Å), 3 Ga (1 at 2.66 and 2 at 3.00 Å) and 5 Cu (2 at 2.70, 2 at 2.72 and 1 at 2.80 Å) [cuboctahedron]"}, "lowest_mixture_of_other_formulas": [{"formula": "PtGa", "space_group": "P6_3/mmc", "share_of_atoms": 0.667, "formation_energy_eV_per_atom": -0.708, "structure_is_from": "Alexandria"}, {"formula": "Cu", "share_of_atoms": 0.333}], "energy_above_that_mixture_meV_per_atom": 102}, "notes_on_the_results": {"notes": ["No lower state came from starting with parallel spins."]}, "run_times": {"relaxation_and_ground_state": ["The learned potential PET-MAD, first guess at the structure, which DFT may not use (6 atoms): 14 s on 4 vCPUs (AMD EPYC).", "Our DFT code, r²SCAN single point, 5 runs (6 atoms): from 11 s (120 k-points, spin-polarised) to 28 s (1,080 k-points) on 4 vCPUs (Intel Xeon), summing to 91 s.", "Our DFT code, r²SCAN relaxation, 2 runs (6 atoms): 17 s (480 k-points, 8 steps) and 20 s (1,080 k-points, 6 steps) on 16 vCPUs.", "Our DFT code, r²SCAN single point with band energies (6 atoms, 560 k-points, bands at 774 k-points): 13 s on 16 vCPUs (Intel Xeon).", "Our DFT code, r²SCAN single point with density of states (6 atoms, 240 k-points, 1,920-point k-mesh for the density of states): 17 s on 16 vCPUs (Intel Xeon).", "Our DFT code, r²SCAN+SOC single point with density of states (6 atoms, 240 k-points, 1,920-point k-mesh for the density of states): 40 s on 16 vCPUs (Intel Xeon).", "Together these used 36 vCPU-minutes."]}}